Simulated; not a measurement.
{"formula": "Rb2K3AgBr6", "space_group": "C2/m", "property": "orbital make-up of the electronic states", "method": {"name": "r²SCAN+rVV10, with Löwdin's projections of the states", "program": "our DFT code", "known_error": "In our tests on 61 crystals, our DFT code and VASP agreed within 0.05 eV on a centre and 1 point on a share nine times in ten, but another choice of orbitals often changes a share by 10 to 60% of itself, and typically moves a centre by 0.1 eV, or by 0.3 for an early metal's d and 0.7 for a metal's p."}, "notes": ["Our DFT code projects the states on free atoms' orbitals, made orthogonal by Löwdin's method, and our own script averages over energy, so counts and shares are approximate.", "A shell's centre is the mean energy of the middle 80% of its filled states, over all its element's atoms, and its marks are the means around their 10% and 90% points. Its count includes its share of the bonds, so a formally empty shell has one too.", "Energies are from the valence-band top, and states are counted down to −12 eV, or −17 for Rb 4p, K 3p and Br 4p. A shell may have gaps between its marks, so its centre is a mean and needn't be a level. Weight in a distant band can pull a mark far out, and the centre too.", "The shares of the highest filled and the lowest empty state are means over any states that are degenerate with them. Those within 0.3 eV can differ, since a flatter band nearby can outweigh that state.", "These states are calculated without spin–orbit coupling, which would split Br 4p and Rb 4p.", "The remaining notes are on the crystal's structure and ground state.", "r²SCAN+rVV10 puts Cu's and Ag's filled d levels too high, so such a compound's gap is typically 1 to 2 eV too narrow, and can close."], "caution": "Some of these results are doubtful; see the notes after them.", "values": {"filled_shells": {"Rb 4p": {"electrons_per_atom": 6.0, "centre_eV": -9.52, "lower_mark_eV": -9.6, "upper_mark_eV": -9.5}, "K 3p": {"electrons_per_atom": 6.0, "centre_eV": -12.39, "lower_mark_eV": -12.6, "upper_mark_eV": -12.3}, "Ag 4d": {"electrons_per_atom": 10.0, "centre_eV": -1.62, "lower_mark_eV": -2.4, "upper_mark_eV": -0.3}, "Br 4p": {"electrons_per_atom": 5.7, "centre_eV": -1.46, "lower_mark_eV": -2.3, "upper_mark_eV": -0.8}}, "shares_within_0.3_eV_of_the_valence_band_top_percent": {"Br 4p": 57, "Ag 4d": 40, "the rest": 3}, "shares_within_0.3_eV_of_the_conduction_band_bottom_percent": {"Br 4p": 6, "the rest": 93}, "shares_of_the_highest_filled_state_percent": {"Br 4p": 59, "Ag 4d": 39, "the rest": 2}, "shares_of_the_lowest_empty_state_percent": {"Br 4p": 3, "the rest": 96}}, "structure": {"cell": {"a": 8.012, "b": 13.866, "c": 7.906, "beta": 109.48}, "sites": [["Rb", "4g", 0, 0.1672, 0], ["K", "2c", 0, 0, 0.5], ["K", "4h", 0, 0.3295, 0.5], ["Ag", "2b", 0, 0.5, 0], ["Br", "4i", 0.291, 0, 0.2292], ["Br", "8j", 0.2599, 0.155, 0.7488]], "relaxed_in": "r²SCAN+rVV10", "starting_structure": "a calculated one from the Alexandria database"}, "ground_state": {"method": "r²SCAN+rVV10", "program": "our DFT code", "energy_above_hull_meV_per_atom": 46, "magnetic_order": "none"}, "notes_on_the_results": {"notes": ["The highest energy at which Rb 4p holds most of the states is −9.47 eV, and the next band begins 6.65 eV above that. The highest energy at which K 3p holds most of the states is −12.22 eV, and the next band begins 2.60 eV above that.", "The rest of the states lies in shells that aren't named, such as most elements' outer s, or in no orbital, as between the atoms. At the conduction-band bottom it is so large that the named shells are a poor description. Most metals' empty p shells aren't projected on, so their neighbours' counts and shares take in part of that weight."]}, "run_times": {"this_property": ["Our DFT code, r²SCAN+rVV10 single point with density of states (12 atoms, 4×4×4 k-mesh, 648-point k-mesh for the density of states): 46 s on 16 vCPUs (Intel Xeon)."]}}